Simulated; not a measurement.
{"formula": "MnZr2N3", "space_group": "Immm", "property": "magnetocrystalline anisotropy and orbital moments", "method": {"name": "r²SCAN with spin–orbit coupling, in the projected form, by second variation, summed by tetrahedra", "program": "dft", "known_error": "On 20 ferromagnetic metals in our tests, given their measured structures and orders, it had the measured easy direction for 16 and the anisotropy constant within a factor of two for 10, but another order can reverse its sign. r²SCAN has no unique form for spins that can tilt. On 60 random magnets with small cells, in the DFT code but with smearing, older PAW data and coarser k-meshes, the spin–orbit part in its multicollinear form, which we trust less, differed from the projected form's by a median of 21%, and had the other sign for 6. In the projected form, second variation came within 10% of self-consistent runs for 56 of the 58 of those that had both."}, "notes": ["The anisotropy is for 0 K, and includes the dipolar energy. We haven't tested the orbital moments against measurements.", "The remaining notes are on the crystal's structure and ground state.", "r²SCAN can give a metal moments that are too large, or that the real one lacks, and can choose the wrong order."], "caution": "The crystal's structure or ground state is in some doubt; see the notes after the results.", "structure": {"cell": {"a": 3.118, "b": 3.587, "c": 11.881}, "sites": [["Mn", "2a", 0, 0, 0], ["Zr", "4i", 0, 0, 0.3518], ["N", "2d", 0.5, 0, 0.5], ["N", "4i", 0, 0, 0.169]], "relaxed_in": "r²SCAN", "starting_structure": "a calculated one, made by putting other elements into a structure from the Materials Project or the Crystallography Open Database and relaxing it with the learned potential PET-OMat"}, "values": {"anisotropy_constant_MJ_per_m3": 0.41, "anisotropy_energy_meV_per_magnetic_atom": 0.17, "easy_axis": "a", "hard_axis": "[0 1 0.02]", "direction_is_clear_of_the_k_point_error": true, "orbital_moments_μB": {"spins along a": {"Mn": -0.003}, "spins along [0 1 −4]": {"Mn": 0.015}}}, "ground_state": {"method": "r²SCAN", "program": "dft", "energy_above_hull_meV_per_atom": 70, "magnetic_order": "antiferromagnetic"}, "notes_on_the_results": {"notes": ["In the calculated order, spins are parallel out to 3.12 Å, and opposed in all of the Mn–Mn pairs at 3.59 Å and in all at 4.75 Å. The real crystal's pattern can be another.", "Spin–orbit coupling is added to the collinear state by second variation. In r²SCAN the spin moments within atomic spheres are Mn ±2.08 μB.", "The easiest direction is a. Spins along [0 1 −4] cost 0.172 meV per magnetic atom more, and along [0 1 0.02], the hardest, 0.258. The barrier between the first two is K = 0.41 MJ/m³, to within about 0.01 from the k-points and how they are summed. The order has less symmetry than the crystal, and this is for the domain whose spins are reversed by the shortest step along [1 1 −1] and kept by that along [111].", "In meV per magnetic atom, the energy along [0 1 −4] less that along a is made of +0.150 from spin–orbit coupling in second variation with smearing, +0.001 from removing the smearing and +0.021 from the dipolar fields between the atoms (without a sample's shape). Half the change in each element's spin–orbit energy is Mn +0.124, Zr +0.028, N −0.002. That splits what two elements cause together equally between them, and would add up to the first part if second order were exact.", "Orbital moments are means over a site's atoms, projected on orthogonalised (Löwdin) atomic orbitals, in second variation, and positive where parallel to the atom's spin.", "The dipolar part is summed over the spin density of the run without spin–orbit coupling. It leaves out each atom's field on itself, taking an atom to be all the points that lie nearest to it. With touching spheres as the atoms, it would be +0.028 meV per magnetic atom, in place of +0.021.", "In its projected form, r²SCAN sees the spin density only along the direction that is being tested, so a tilt of the spins away from that direction has no exchange field.", "The finest k-mesh has 2,304 points. The directions' energies are summed on it by tetrahedra, which have no smearing but converge more slowly with the k-mesh. The density, the spin and orbital moments and the elements' shares have a Gaussian smearing of 0.1 eV. The PAW data and the cutoff, of 561 eV, are the defaults of the DFT code.", "The remaining notes are on the crystal's structure and ground state.", "Against the structure on which the magnetic orders were first compared, the lowest one's relaxation strains the crystal by up to 1.7%."]}, "run_times": {"this_property": ["r²SCAN single point (12 atoms, 288 k-points, spin-polarised): 19 s on 4 vCPUs (Intel Xeon).", "NumPy and SciPy, dipolar sum over the spin density: 5 s on 4 vCPUs (Intel Xeon).", "r²SCAN single point with force-theorem magnetic anisotropy, continued from the converged state (12 atoms, 288 k-points, 2,304-point k-mesh for the non-self-consistent bands, spin-polarised): 6.9 min on 4 vCPUs (Intel Xeon).", "Together these used 29 vCPU-minutes."]}}